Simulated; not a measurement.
{"formula": "Pd2Si", "space_group": "P4/nmm", "property": "band gap", "method": {"name": "HSE06, without phonons or spin–orbit coupling", "program": "dft", "known_error": "In our tests HSE06 closed several narrow gaps, of up to 0.3 eV, and an optical one of 0.75 eV. A zero can also be false where the real crystal has a lower symmetry."}, "structure": {"origin_choice": 2, "cell": {"a": 3.756, "c": 6.209}, "sites": [["Pd", "2a", 0.75, 0.25, 0], ["Pd", "2c", 0.25, 0.25, 0.375], ["Si", "2c", 0.25, 0.25, 0.7465]], "relaxed_in": "r²SCAN", "starting_structure": "a calculated one from the Alexandria database"}, "values": {"band_gap_eV": 0.0}, "measured": ["Measured on Pd2Si (P-62m): band gap 0 eV (a metal, no gap)."], "ground_state": {"method": "r²SCAN", "program": "dft", "energy_above_hull_meV_per_atom": 62, "band_gap_eV": 0.0, "magnetic_order": "none"}, "notes_on_the_results": {"notes": ["The remaining notes are on the crystal's structure and ground state.", "The crystal lies 62 meV per atom above another structure of this formula, a measured one (COD 9017376) in space group P-62m."]}, "run_times": {"this_property": ["HSE06 single point with band energies (6 atoms, 245 k-points, bands at 4 k-points): 45 s on 16 vCPUs (AMD EPYC)."]}}